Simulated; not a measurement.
{"formula": "ScHfRuGa", "space_group": "P4mm", "property": "relaxed structure and formation energy", "method": {"name": "r²SCAN", "program": "dft", "known_error": "On alloys and other crystals with few anions or none in our tests, it missed measured formation enthalpies by 0.05 eV per atom and volumes by 1.5% on average. Its competing phases and elements may have used any of our builds. Put on one zero, their energies agreed within 0.13 meV per atom in nine of ten, but about one magnetic run in fifty ended in another state."}, "notes": ["A learned potential took the relaxation's first steps, and DFT finished it. No distortion of lower symmetry was looked for, except any that an order of spins or orbitals brings, so the crystal may be unstable against one.", "The values with spin–orbit coupling rest on a further run, with no atom moved. All the others leave it out.", "The hull is built from a list of measured and predicted phases of these elements, in the same method. Most of those were relaxed by a learned potential and then loosely by DFT, which in a few left the potential's cell as it was.", "In our tests the cohesive energies of 22 transition metals missed by 0.4 eV per atom on average, and a compound carries its elements' errors in proportion.", "The states at the Fermi level are averaged over about 0.1 eV.", "Our list of phases has no other structure of this formula, so none was compared."], "values": {"formation_energy_eV_per_atom": -0.681, "energy_above_hull_meV_per_atom": 93, "cohesive_energy_eV_per_atom": 5.56, "band_gap_eV": 0.0, "states_at_fermi_level_per_eV_per_atom": 0.29, "unenhanced_sommerfeld_coefficient_mJ_per_K2_per_mol_of_atoms": 0.67, "density_g_per_cm3": 9.33, "volume_Å3_per_atom": 17.54, "magnetic_order": "none", "formation_energy_with_spin_orbit_eV_per_atom": -0.683, "band_gap_with_spin_orbit_eV": 0.0, "states_at_fermi_level_with_spin_orbit_per_eV_per_atom": 0.29, "dimensions_of_bonding": 3, "is_polar": true, "nearest_neighbours_Å": {"Hf–Ru": 2.76, "Sc–Ru": 2.82, "Sc–Ga": 2.88}, "neighbours": {"Sc": "4 Ru at 2.82 Å, 4 Ga at 2.88 Å, 2 Hf at 3.14 and 3.45 Å and 4 Sc at 3.26 Å", "Hf": "4 Ru at 2.76 Å, 4 Ga at 2.88 Å, 2 Sc at 3.14 and 3.45 Å and 4 Hf at 3.26 Å", "Ru": "4 Hf at 2.76 Å, 4 Sc at 2.82 Å, 2 Ga at 3.25 and 3.34 Å and 4 Ru at 3.26 Å", "Ga": "4 Sc at 2.88 Å, 4 Hf at 2.88 Å, 2 Ru at 3.25 and 3.34 Å and 4 Ga at 3.26 Å"}, "lowest_mixture_of_other_formulas": [{"formula": "ScGa", "space_group": "Cmcm", "share_of_atoms": 0.5, "formation_energy_eV_per_atom": -0.683, "structure_is_from": "the Materials Project"}, {"formula": "HfRu", "space_group": "Pm-3m", "share_of_atoms": 0.5, "formation_energy_eV_per_atom": -0.864, "structure_is_from": "the Materials Project"}], "energy_above_that_mixture_meV_per_atom": 93}, "structure": {"cell": {"a": 3.264, "c": 6.586}, "sites": [["Sc", "1a", 0, 0, 0], ["Hf", "1a", 0, 0, 0.4769], ["Ru", "1b", 0.5, 0.5, 0.2463], ["Ga", "1b", 0.5, 0.5, 0.7394]], "relaxed_in": "r²SCAN", "before_relaxation": {"source": "a calculated one from the Alexandria database", "space_group": "P4mm", "cell": {"a": 3.276, "c": 6.645}, "sites": [["Sc", "1a", 0, 0, 0], ["Hf", "1a", 0, 0, 0.475], ["Ru", "1b", 0.5, 0.5, 0.2457], ["Ga", "1b", 0.5, 0.5, 0.7393]]}}, "notes_on_the_results": {"notes": ["The formation energy is relative to hcp Sc (ferromagnetic in r²SCAN, unlike the real metal; the moments lower that metal by about 40 meV per Sc atom), hcp Hf, hcp Ru and α-Ga.", "No lower state came from starting with parallel or opposed spins.", "Its electrons could fill whole bands, but these overlap the next by at least 0.86 eV."]}, "run_times": {"relaxation_and_ground_state": ["The learned potential PET-MAD, first guess at the structure, which DFT may not use (4 atoms): 11 s on 4 vCPUs (AMD EPYC).", "r²SCAN single point, 11 runs: from 9 s (4 atoms, 486 k-points, light settings) to 41 s (8 atoms, 216 k-points, spin-polarised, light settings) on 4 vCPUs (Intel Xeon), summing to 3.8 min.", "r²SCAN relaxation (4 atoms, 512 k-points, 5 steps): 23 s on 4 vCPUs (Intel Xeon).", "r²SCAN relaxation (4 atoms, 2,800 k-points, 5 steps): 14 s on 16 vCPUs (AMD EPYC).", "r²SCAN single point with band energies (4 atoms, 576 k-points, bands at 269 k-points): 21 s on 4 vCPUs (Intel Xeon).", "r²SCAN single point with density of states (4 atoms, 2,000 k-points): 33 s on 4 vCPUs (Intel Xeon).", "r²SCAN+SOC single point with density of states (4 atoms, 2,000 k-points): 16 s on 16 vCPUs (AMD EPYC).", "Together these used 29 vCPU-minutes."]}}